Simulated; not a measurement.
{"formula": "Sn4As3", "space_group": "R-3m", "property": "Bader charges", "method": {"name": "r²SCAN+rVV10, with Bader's analysis of the density", "program": "our DFT code", "known_error": "In our tests on over 100 crystals, our DFT code's and VASP's mean charges of an element differed by 0.01 e in the median, and by about 0.3 e at most, in perchlorates, where our DFT code's match a calculation with all the electrons."}, "notes": ["Sites are numbered by element in the order of the structure's list, and are given only where an element's atoms differ by 0.05 e or more.", "A Bader charge is not an oxidation state: in a salt it's usually smaller, and in an alloy it also counts how the atoms share the space.", "Our own script averages the atoms' charges, and gives any maximum of the density on a bond between two like atoms of a non-metal or metalloid to those atoms.", "Electrons between the atoms, as in an electride, count as an atom's unless the density has a maximum there.", "The values leave out spin–orbit coupling."], "values": {"mean_charges_e": {"Sn": 0.6, "As": -0.8}, "charges_of_unlike_sites_e": {"Sn1": 0.47, "Sn2": 0.72, "As1": -0.85, "As2": -0.77}, "mean_basin_volumes_Å3": {"Sn": 23.9, "As": 26.3}}, "structure": {"cell": {"a": 4.092, "c": 36.105}, "sites": [["Sn", "6c", 0, 0, 0.1357], ["Sn", "6c", 0, 0, 0.289], ["As", "3a", 0, 0, 0], ["As", "6c", 0, 0, 0.4297]], "relaxed_in": "r²SCAN+rVV10", "starting_structure": "a calculated one from the Materials Project"}, "ground_state": {"method": "r²SCAN+rVV10", "program": "our DFT code", "energy_above_hull_meV_per_atom": 0, "magnetic_order": "none"}, "run_times": {"this_property": ["Our DFT code, r²SCAN+rVV10 single point with Bader charges (7 atoms, 675 k-points): 20 s on 4 vCPUs (AMD EPYC)."]}}